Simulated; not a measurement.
{"material": "amorphous SiO₂/largely crystalline HfO₂ with an oxide layer of 75% Al and 25% Ho", "family": "dipole layers between amorphous silica and largely crystalline hafnia", "design": {"dopant": "Al", "codopant": "Ho", "share": 25}, "added_cations_1e14_per_cm2": {"Al": 5.44, "Ho": 1.81}, "method": "Learned potentials made this structure. NEP89 quenched the two films, and PET-MAD relaxed them, and then, with every mass set to 25 u, melted the middle of the stack at 5000 K, held it at 3200 K for 4.5 ps, cooled it to 1400 K in 9 ps and then to 100 K, and relaxed it. r²SCAN in our DFT code at 500 eV (PAW, Γ point, dipole correction) then relaxed it for up to 12 steps, towards 0.12 eV/Å. Atoms tagged 0 stayed where the potentials put them, and those tagged 2 moved as one body. The undoped stacks' and crystalline oxides' values were calculated beforehand in our DFT code, with the same PAW files. A threshold shift is the vacuum step of a blank, which is the same stack with a layer of HfO₂, less this stack's. The learned potential is poor for open 4f shells, so it melted Y in place of Ho, and only the DFT relaxation tells the two apart. There Ho is trivalent, with its 4f electrons held in the core, so their levels are left out of the gap.", "check_against_measurements": "This method missed its check: for six elements, differences between mean shifts were 0.32 V off, where 0.25 was allowed and predicting no change gives 0.44. That supports a large change's direction, and not its size. The other quantities are unchecked. Measured with Al alone, in other stacks: +40 mV for each 10¹⁴/cm² (Suarez-Segovia et al., IEEE Electron Device Letters), and +0.12 V for 0.56 nm of its oxide (Zheng et al., IEEE Transactions on Electron Devices, 2022). No measured shift was compared for Ho.", "limits": "There is no silicon channel, gate metal or fixed charge, and the layer was put at the interface by hand. The potentials have no explicit long-range electrostatics. PET-MAD's energies favour large dipoles more than r²SCAN's do, so it probably exaggerates differences between layers. The slab's free faces can set its gap. The melt's height is fixed by an assumed volume for each oxide, which the added thickness mostly repeats.", "note": "This is one small glass. Its step scatters from glass to glass by 0.6 to 1.2 V, depending on the layer, so only the mean of many is a prediction. A state's shares are as our DFT code divides it among the atoms, and another division would give other shares.", "caution": "Some of these results are doubtful; see the notes after them.", "zero_of_the_shifts": "The blank only adds HfO₂ to HfO₂, which should shift nothing, yet its vacuum step lies 0.26 ± 0.05 V from that of the stack with no layer, for an unknown cause. So the zero of these shifts is unsure by about that much, and those from the blank were mostly more negative than the measured ones.", "threshold_shift_of_all_cells_V": {"mean": 0.084, "standard_error": 0.072, "cells": 127, "mean_from_the_stack_with_no_layer": 0.348}, "r2SCAN": {"vacuum_step_hafnia_less_silica_eV": -0.728, "slab_gap_eV": 3.719, "highest_filled_state_shares": {"Si": 0.0, "O": 0.94, "Hf": 0.06, "Al": 0.0, "Ho": 0.0}, "lowest_empty_state_shares": {"Si": 0.01, "O": 0.52, "Hf": 0.36, "Al": 0.02, "Ho": 0.11}, "threshold_shift_V": -1.067, "largest_force_left_eV_per_angstrom": 0.123, "dopants": {"Al": {"effective_coordination_number": 4.25, "oxygen_bond_angstrom": 1.821, "share_of_its_oxygens_on_Si": 0.43, "share_of_its_oxygens_on_Hf": 0.52}, "Ho": {"effective_coordination_number": 4.74, "oxygen_bond_angstrom": 2.205, "share_of_its_oxygens_on_Si": 0.67, "share_of_its_oxygens_on_Hf": 0.22}}, "Si_O_Si_bridges": 41, "oxygens_on_one_Si": 14, "O_O_bonds": 0}, "structure_from_the_learned_potentials": {"cell_angstrom": [10.5, 10.5, 29.0], "elements": "Si O O Si O O Si O O O O O O O O O O O Si Si O Si O O O O Si Si O O Si O O Si Si O Si O Si Si O O O O Si Si O O O O O O O Si Si O O O Si Si Si O O Si O O O Si O O O Si O O O O Hf O O O O Hf O O O O Hf O O O O O O Hf O Hf O O Hf O O O O Hf Hf Hf Hf Hf O Hf Hf Hf Hf O Hf Hf Hf O Hf O O O O Hf O Hf O O O O O O O O O O Hf O O Hf O Hf O O Al O O O O O O O Al O Al Ho Al O Al O Al O Ho O", "tags": "00100110100011011001000010011011101100100111100001101101110010010111010111121121111211222212122221221222112121112122112211122111221212221122211211111111111111111111", "positions_angstrom": [[9.808, 4.388, 6.271], [6.827, 3.411, 8.065], [10.263, 4.332, 13.738], [0.954, 9.727, 6.719], [6.502, 7.398, 5.723], [2.298, 7.098, 12.47], [2.923, 4.466, 9.39], [2.878, 5.903, 8.627], [8.464, 7.562, 10.063], [0.759, 0.532, 5.733], [5.803, 4.938, 6.275], [9.678, 7.114, 7.727], [5.026, 6.956, 10.061], [7.449, 8.3, 13.13], [9.866, 4.404, 7.886], [3.081, 8.407, 9.34], [0.61, 1.538, 14.629], [4.779, 7.23, 7.56], [6.358, 0.833, 6.707], [10.149, 10.153, 10.997], [8.28, 4.0, 5.877], [10.03, 7.358, 6.163], [0.396, 3.266, 5.778], [7.738, 0.859, 7.605], [6.201, 4.666, 10.281], [0.888, 8.255, 6.037], [6.811, 3.658, 6.468], [8.408, 7.605, 11.789], [3.194, 9.458, 11.768], [4.859, 0.7, 7.423], [10.5, 3.495, 9.043], [3.731, 8.286, 14.278], [5.041, 3.263, 12.731], [3.263, 0.778, 7.857], [5.824, 3.405, 9.384], [2.728, 4.822, 10.971], [3.914, 7.117, 8.903], [10.159, 9.804, 7.741], [6.063, 2.236, 12.047], [6.037, 6.415, 6.918], [4.265, 3.652, 8.884], [3.001, 4.735, 13.654], [5.861, 2.129, 10.374], [1.59, 3.621, 8.992], [3.089, 5.67, 12.318], [0.844, 1.93, 6.583], [7.196, 6.24, 8.076], [6.655, 10.052, 5.726], [10.175, 5.834, 5.597], [3.114, 2.126, 14.765], [9.844, 3.186, 10.394], [2.39, 1.992, 7.146], [9.552, 6.612, 12.473], [2.639, 9.672, 10.244], [7.415, 8.677, 6.12], [9.341, 9.021, 11.781], [1.018, 9.681, 10.268], [3.155, 0.564, 9.49], [9.21, 0.554, 8.252], [8.287, 7.394, 8.495], [0.982, 6.307, 16.273], [6.299, 2.237, 5.862], [8.869, 8.301, 5.476], [2.699, 8.603, 13.097], [10.222, 1.77, 7.783], [7.133, 6.462, 11.796], [7.524, 2.833, 12.281], [5.816, 5.987, 11.077], [7.6, 8.695, 7.762], [9.205, 0.405, 9.851], [2.43, 9.941, 7.387], [9.597, 5.85, 13.9], [10.296, 2.738, 18.677], [4.83, 10.438, 18.0], [4.876, 5.438, 17.743], [6.296, 9.082, 23.513], [6.928, 10.153, 13.997], [9.777, 7.997, 19.43], [2.798, 9.084, 23.515], [0.444, 4.841, 16.885], [8.15, 7.809, 17.414], [9.714, 9.126, 17.436], [9.965, 9.532, 15.558], [4.543, 6.679, 21.511], [6.08, 0.37, 15.709], [2.715, 5.622, 19.837], [4.541, 2.681, 23.087], [9.794, 6.643, 23.472], [1.045, 9.403, 21.702], [2.795, 3.83, 23.525], [8.134, 5.865, 14.557], [6.292, 1.388, 23.458], [0.786, 7.456, 17.395], [2.795, 0.018, 21.982], [1.037, 1.433, 21.502], [6.297, 0.019, 21.985], [4.541, 1.428, 21.501], [2.542, 6.083, 15.922], [9.796, 0.023, 21.988], [9.796, 9.086, 23.52], [6.27, 5.504, 19.865], [4.546, 9.401, 21.696], [8.045, 1.432, 21.506], [4.546, 7.935, 23.092], [0.836, 1.223, 19.367], [7.935, 1.391, 19.227], [1.042, 2.681, 23.092], [6.291, 4.054, 18.218], [6.29, 3.83, 23.515], [1.077, 6.94, 19.491], [8.002, 6.855, 19.222], [6.415, 9.116, 17.277], [8.048, 7.935, 23.092], [6.2, 7.93, 19.007], [6.293, 5.27, 21.991], [2.794, 5.27, 21.997], [4.494, 6.658, 19.187], [8.146, 5.105, 18.105], [1.046, 7.937, 23.097], [9.793, 1.39, 23.462], [6.28, 2.77, 19.799], [2.775, 8.117, 19.325], [4.507, 2.615, 17.9], [9.795, 5.273, 21.998], [8.048, 6.681, 21.51], [3.015, 9.562, 17.906], [2.836, 0.556, 19.672], [6.395, 0.227, 19.904], [8.046, 4.155, 21.705], [8.049, 9.404, 21.7], [0.973, 10.22, 18.031], [2.795, 6.642, 23.468], [5.321, 6.082, 14.752], [2.791, 1.388, 23.453], [1.044, 4.156, 21.71], [6.298, 6.639, 23.462], [4.799, 1.392, 19.457], [0.03, 0.662, 12.199], [4.54, 4.152, 21.7], [8.043, 2.684, 23.092], [9.792, 3.832, 23.524], [4.661, 1.718, 16.084], [7.606, 2.569, 17.696], [1.041, 6.684, 21.514], [9.793, 4.383, 18.249], [8.584, 0.638, 13.871], [8.052, 10.325, 17.828], [6.532, 8.426, 15.405], [4.713, 5.852, 12.273], [5.924, 0.725, 12.69], [2.981, 0.13, 16.202], [5.343, 3.441, 15.487], [2.138, 0.641, 14.783], [1.609, 9.688, 13.8], [4.872, 4.384, 14.075], [9.477, 2.57, 12.547], [4.03, 7.073, 15.574], [9.692, 0.358, 19.904], [10.23, 10.494, 14.063], [10.105, 5.41, 19.701], [6.847, 7.015, 14.367], [0.173, 6.589, 14.909], [1.532, 3.665, 14.933], [4.253, 8.039, 17.097]]}, "structure_after_r2SCAN": {"cell_angstrom": [10.5, 10.5, 29.0], "elements": "Si O O Si O O Si O O O O O O O O O O O Si Si O Si O O O O Si Si O O Si O O Si Si O Si O Si Si O O O O Si Si O O O O O O O Si Si O O O Si Si Si O O Si O O O Si O O O Si O O O O Hf O O O O Hf O O O O Hf O O O O O O Hf O Hf O O Hf O O O O Hf Hf Hf Hf Hf O Hf Hf Hf Hf O Hf Hf Hf O Hf O O O O Hf O Hf O O O O O O O O O O Hf O O Hf O Hf O O Al O O O O O O O Al O Al Ho Al O Al O Al O Ho O", "tags": "00100110100011011001000010011011101100100111100001101101110010010111010111121121111211222212122221221222112121112122112211122111221212221122211211111111111111111111", "positions_angstrom": [[9.808, 4.388, 6.271], [6.827, 3.411, 8.065], [10.279, 4.28, 13.594], [0.954, 9.727, 6.719], [6.502, 7.398, 5.723], [2.391, 7.148, 12.315], [2.91, 4.457, 9.372], [2.878, 5.903, 8.627], [8.394, 7.57, 10.051], [0.759, 0.532, 5.733], [5.803, 4.938, 6.275], [9.678, 7.114, 7.727], [5.031, 6.943, 10.061], [7.672, 8.388, 12.975], [9.866, 4.404, 7.886], [3.139, 8.438, 9.299], [0.717, 1.585, 14.441], [4.779, 7.23, 7.56], [6.358, 0.833, 6.707], [10.271, 10.153, 10.912], [8.28, 4.0, 5.877], [10.03, 7.358, 6.163], [0.396, 3.266, 5.778], [7.738, 0.859, 7.605], [6.284, 4.688, 10.237], [0.888, 8.255, 6.037], [6.811, 3.658, 6.468], [8.527, 7.611, 11.718], [3.341, 9.48, 11.702], [4.859, 0.7, 7.423], [10.5, 3.474, 9.018], [3.848, 8.224, 14.195], [5.021, 3.178, 12.693], [3.263, 0.778, 7.857], [5.832, 3.43, 9.366], [2.666, 4.797, 10.944], [3.914, 7.117, 8.903], [10.159, 9.804, 7.741], [6.078, 2.222, 11.967], [6.037, 6.415, 6.918], [4.265, 3.652, 8.884], [3.014, 4.792, 13.599], [5.879, 2.134, 10.307], [1.588, 3.606, 8.953], [3.089, 5.683, 12.246], [0.844, 1.93, 6.583], [7.196, 6.24, 8.076], [6.655, 10.052, 5.726], [10.175, 5.834, 5.597], [3.201, 2.281, 14.599], [9.824, 3.131, 10.346], [2.39, 1.992, 7.146], [9.625, 6.492, 12.241], [2.74, 9.702, 10.213], [7.415, 8.677, 6.12], [9.604, 8.932, 11.67], [1.126, 9.736, 10.15], [3.231, 0.604, 9.479], [9.21, 0.554, 8.252], [8.287, 7.394, 8.495], [1.169, 6.422, 15.984], [6.299, 2.237, 5.862], [8.869, 8.301, 5.476], [2.84, 8.607, 13.032], [10.222, 1.77, 7.783], [7.111, 6.498, 11.884], [7.512, 2.865, 12.23], [5.862, 5.986, 11.055], [7.6, 8.695, 7.762], [9.216, 0.373, 9.843], [2.43, 9.941, 7.387], [9.731, 5.838, 13.714], [10.105, 2.918, 18.314], [4.935, 10.849, 17.609], [5.072, 5.954, 17.112], [6.395, 9.371, 23.076], [7.051, 10.195, 13.792], [9.887, 8.222, 19.059], [2.896, 9.373, 23.077], [0.573, 4.96, 16.598], [8.207, 8.038, 17.098], [9.794, 9.33, 17.168], [10.012, 9.546, 15.261], [4.641, 6.968, 21.073], [6.206, 0.479, 15.429], [2.846, 5.874, 19.384], [4.64, 2.97, 22.649], [9.893, 6.932, 23.034], [1.143, 9.692, 21.264], [2.893, 4.119, 23.087], [8.342, 6.024, 14.475], [6.391, 1.677, 23.02], [0.805, 7.602, 17.016], [2.894, 0.308, 21.544], [1.135, 1.722, 21.064], [6.395, 0.308, 21.547], [4.639, 1.717, 21.064], [2.738, 6.224, 15.853], [9.894, 0.312, 21.55], [9.895, 9.375, 23.082], [6.294, 5.774, 19.377], [4.644, 9.69, 21.258], [8.143, 1.721, 21.068], [4.645, 8.224, 22.654], [0.886, 1.497, 18.949], [8.039, 1.714, 18.717], [1.141, 2.97, 22.654], [6.315, 4.283, 17.522], [6.388, 4.119, 23.077], [1.192, 7.172, 19.07], [8.063, 7.039, 18.841], [6.501, 9.351, 16.973], [8.146, 8.224, 22.655], [6.328, 8.247, 18.761], [6.391, 5.559, 21.553], [2.892, 5.559, 21.56], [4.623, 6.983, 18.782], [8.198, 5.273, 17.666], [1.144, 8.226, 22.659], [9.891, 1.68, 23.025], [6.426, 3.122, 19.246], [2.816, 8.403, 18.989], [4.412, 2.949, 17.534], [9.893, 5.562, 21.56], [8.146, 6.97, 21.072], [3.125, 9.887, 17.635], [2.915, 0.856, 19.271], [6.503, 0.571, 19.481], [8.144, 4.444, 21.267], [8.147, 9.693, 21.262], [1.082, 10.518, 17.607], [2.894, 6.931, 23.03], [5.502, 6.127, 14.498], [2.889, 1.677, 23.015], [1.142, 4.446, 21.272], [6.396, 6.928, 23.025], [4.92, 1.777, 19.073], [0.147, 0.706, 12.065], [4.639, 4.441, 21.262], [8.141, 2.973, 22.654], [9.891, 4.121, 23.086], [4.785, 1.841, 15.836], [7.478, 2.682, 17.078], [1.139, 6.973, 21.076], [9.832, 4.615, 17.884], [8.694, 0.7, 13.636], [8.17, 10.567, 17.448], [6.57, 8.491, 15.15], [4.725, 5.706, 12.184], [5.97, 0.677, 12.501], [3.191, 0.184, 15.824], [5.53, 3.635, 15.362], [2.28, 0.755, 14.494], [1.74, 9.74, 13.633], [4.941, 4.475, 13.89], [9.476, 2.556, 12.462], [4.339, 7.048, 15.594], [9.798, 0.573, 19.467], [10.352, 10.531, 13.85], [10.146, 5.647, 19.305], [6.981, 7.064, 14.122], [0.477, 6.537, 14.535], [1.537, 3.709, 14.79], [4.416, 8.35, 16.95]]}, "notes_on_the_results": {"known_limit": "Where our DFT code holds a lanthanide's 4f shell in the core, it uses pslibrary's PAW files with an added f projector. That projector was set by agreement with VASP, so a repeat in VASP isn't wholly independent. "}, "run_times": ["melt and quench of 2 cells with the learned potential PET-MAD, 64 runs (164 atoms): 3,241 to 6,886 s each on 4 vCPUs (AMD EPYC, Intel Xeon).", "r²SCAN relaxation in our DFT code, 128 runs (164 atoms): 120 to 968 s each on 16 vCPUs (AMD EPYC, Intel Xeon).", "HSE06 single point in our DFT code, 4 runs (164 atoms): 566 to 756 s each on 16 vCPUs (AMD EPYC, Intel Xeon)."]}